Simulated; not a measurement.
{"material": "amorphous Ge₂₀Se₈₀", "family": "selector and phase-change alloys", "design": {"base": "Se", "second": "Ge", "second_percent": 20, "third": null, "third_percent": 0, "fourth": null, "fourth_percent": 0}, "nominal_atomic_percent": {"Ge": 20.0, "Se": 80.0}, "method": "A learned potential (a NEP) cooled 6 melts of about 100 atoms (starting temperature 1200 K) at 0.7 K/ps, under 0.3 GPa, and another, PET-MAD, annealed them. r²SCAN+rVV10 then relaxed each glass's atoms and volume at 0 K. The melts were cooled under a load, which was chosen to bring six trial glasses near their measured densities. So fast a quench leaves more disorder than a real glass has, and the composition may really crystallise or unmix. VASP then calculated the cells in r²SCAN+rVV10 at one k-point, without spin. A cell counts as relaxed if no force is over 0.15 eV/Å. A learned potential proposes how the ions follow a strain or a field, and directions in which it slides are pinned. That can leave one cell's modulus a fifth too high. The moduli are Voigt's averages, an upper bound. Neighbours are counted within 0.4 Å of the sum of their covalent radii but not across four-membered rings, and their means are over the atoms. The mean bond length averages each kind of bond's median. The formation energy is from the elements' crystals and molecules, whose runs had their own cutoff and k-meshes, with no correction. The electrons' responses are plain r²SCAN's. The spectrum is of independent electrons on a finer mesh, with the empty bands raised by HSE06's shift. Tauc's line is fitted where α is 100,000 to 400,000 per cm. The index is at 1550 nm, from that spectrum alone. The index leaves out the defects' absorption, below the Tauc gap or under 0.25 eV in r²SCAN. A nearly gapless cell's index can be a fifth from the others'.", "check_against_measurements": {"summary": "Against measurements on chalcogenide films and glasses, this method's mean error, and its root-mean-square error in a change, were: density 3% low and 4% (32 cases, and 1 with no value); Young's modulus 14% low and 20% (32 cases); index 7% high and 11% (18 cases); dielectric constant κ 4% high and 24% (8 cases, and 2 with no value); Tauc gap 22% low and 29% (27 cases). Over amorphous materials of all sorts, they were 1% high and 2% for 50 bond lengths, and 1% high and 13% for 53 coordination numbers. Between like materials the Tauc gap did no better than predicting no change. There were too few cases to judge dielectric constant κ. No formation energy or thermal conductivity was compared.", "properties": {"density": {"bar": "met", "least_change_taken_as_resolved": "10%"}, "Young's modulus": {"bar": "missed, with an error in a change of 20%, against a bar of 13% and 44% for predicting no change", "least_change_taken_as_resolved": "22%"}, "refractive index": {"bar": "missed, with an error in a change of 11%, against a bar of 3.5% and 22% for predicting no change", "least_change_taken_as_resolved": "13%"}, "mean bond length": {"bar": "missed, with an error in a change of 2.7% among films, against a bar of 2% and 22% for predicting no change", "least_change_taken_as_resolved": "4%"}, "mean coordination number": {"bar": "missed, with an error in a change of 13% (15% among films), against a bar of 10% and 69% for predicting no change", "least_change_taken_as_resolved": "17%"}}, "failed": {"Tauc gap, between like materials": "an error in a change of 29%, against a bar of 9% and 24% for predicting no change"}}, "remarks": ["Tauc's line is fitted to the cells' mean r²SCAN spectrum of independent electrons, raised by that much, where α is 100,000 to 400,000 cm⁻¹."], "density_g_per_cm3": {"mean": 4.139, "standard_error": 0.017, "cells": 6}, "youngs_modulus_gpa": {"mean": 12.456, "standard_error": 0.702, "cells": 5}, "refractive_index": {"mean": 2.452, "standard_error": 0.009, "cells": 4}, "static_dielectric_constant": {"mean": 7.441, "standard_error": 0.048, "cells": 4}, "tauc_gap_ev": {"mean": 1.738, "standard_error": 0.067, "cells": 4}, "mean_coordination": {"mean": 2.4, "standard_error": 0.0, "cells": 6}, "mean_bond_length_angstrom": {"mean": 2.374, "standard_error": 0.001, "cells": 6}, "formation_energy_ev_per_atom": {"mean": -0.095, "standard_error": 0.005, "cells": 6}, "reuss_lower_bound_on_youngs_modulus_gpa": 10.352, "neighbours": {"Ge": {"Se": {"number": 4.0, "median_distance_angstrom": 2.383}}, "Se": {"Ge": {"number": 1.0, "median_distance_angstrom": 2.383}, "Se": {"number": 1.0, "median_distance_angstrom": 2.355}}}, "spectrum": {"note": "Near and below the gap it includes the defect states that so fast a quench leaves.", "photon_energy_ev": [0.7, 1.2, 1.7, 2.2, 2.7, 3.2, 3.7, 4.2, 4.7], "epsilon_2": [0.0, 0.0, 0.003, 0.791, 3.185, 5.165, 6.15, 5.86, 5.422]}, "notes_on_the_results": {"remarks": ["Cell 6 gave no elastic constants. They came out unstable, which this method's noise can cause.", "HSE06's highest filled and lowest empty levels at Γ, which may be a defect's, lie 1.93, 2.13, 1.98, 1.91 eV apart in the cells. It puts the six levels on each side of the gap 0.64 eV further apart, on average, than r²SCAN does.", "The cells' own indices are 2.458, 2.434, 2.473, 2.441, and those cells' mean density is 4.145 g/cm³."]}, "run_times": ["melt and quench on a learned NEP in LAMMPS, and an anneal on PET-MAD-S 1.6, 6 runs (100 atoms): 1,107 to 1,152 s each on 4 vCPUs (AMD EPYC).", "r²SCAN+rVV10 relaxation in VASP, 6 runs (100 atoms): 406 to 890 s each on 16 vCPUs (AMD EPYC, Intel Xeon).", "r²SCAN response to a field in VASP, 4 runs (100 atoms): 1,484 to 2,470 s each on 16 vCPUs (AMD EPYC).", "r²SCAN+rVV10 force constants in VASP, 4 runs (100 atoms): 428 to 716 s each on 16 vCPUs (AMD EPYC).", "r²SCAN+rVV10 elastic constants in VASP, 5 runs (100 atoms): 711 to 1,570 s each on 16 vCPUs (AMD EPYC).", "HSE06 levels in VASP, 4 runs (100 atoms): 145 to 248 s each on 16 vCPUs (AMD EPYC, Intel Xeon).", "r²SCAN optical spectrum in VASP, 4 runs (100 atoms): 359 to 758 s each on 16 vCPUs (AMD EPYC, Intel Xeon).", "r²SCAN+rVV10 elastic constants in VASP, with no result: 865 s on 16 vCPUs (AMD EPYC)."]}